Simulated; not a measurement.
{"formula": "PaPt6In", "space_group": "P4/mmm", "property": "Bader charges", "method": {"name": "r²SCAN, with Bader's analysis of the density", "program": "our DFT code", "known_error": "In our tests on over 100 crystals, our DFT code's and VASP's mean charges of an element differed by 0.01 e in the median, and by about 0.3 e at most, in perchlorates, where our DFT code's match a calculation with all the electrons."}, "notes": ["Sites are numbered by element in the order of the structure's list, and are given only where an element's atoms differ by 0.05 e or more.", "A Bader charge is not an oxidation state: in a salt it's usually smaller, and in an alloy it also counts how the atoms share the space.", "Our own script averages the atoms' charges, and gives any maximum of the density on a bond between two like atoms of a non-metal or metalloid to those atoms.", "Electrons between the atoms, as in an electride, count as an atom's unless the density has a maximum there.", "The values leave out spin–orbit coupling.", "The remaining notes are on the crystal's structure and ground state.", "Few compounds of Pa have been made, so a missing competing phase is likelier than usual.", "DFT can miss strong correlation in the 5f bands of protactinium, so the real states at the Fermi level may be quite different."], "values": {"mean_charges_e": {"Pa": 1.96, "Pt": -0.51, "In": 1.08}, "charges_of_unlike_sites_e": {"Pt1": -0.56, "Pt2": -0.45, "Pt3": -0.51}, "mean_basin_volumes_Å3": {"Pa": 16.1, "Pt": 17.8, "In": 13.7}}, "structure": {"cell": {"a": 4.099, "c": 8.123}, "sites": [["Pa", "1a", 0, 0, 0], ["Pt", "1c", 0.5, 0.5, 0], ["Pt", "1d", 0.5, 0.5, 0.5], ["Pt", "4i", 0, 0.5, 0.249], ["In", "1b", 0, 0, 0.5]], "relaxed_in": "r²SCAN", "starting_structure": "a calculated one from the Alexandria database"}, "ground_state": {"method": "r²SCAN", "program": "our DFT code", "energy_above_hull_meV_per_atom": 0, "magnetic_order": "none"}, "run_times": {"this_property": ["Our DFT code, r²SCAN single point with Bader charges (8 atoms, 648 k-points): 53 s on 4 vCPUs (Intel Xeon)."]}}